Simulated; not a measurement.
{"formula": "Ti4Sb", "space_group": "Imma", "property": "Mössbauer parameters", "of": {"nucleus": "121Sb"}, "method": {"name": "r²SCAN", "program": "dft", "known_error": "In our tests its isomer shifts missed 16 measured ones by 0.5 mm/s on average, and its quadrupole couplings missed 83 measured ones of various elements, three of them Sb's, by 10% in the median."}, "notes": ["The parameters are for atoms at rest. Velocities are for the γ ray of 37.13 keV. The coupling is eQVzz, for the ground level's tabulated quadrupole moment Q of −543 mb (Stone, IAEA, INDC(NDS)-0833, 2021).", "The hyperfine field rests on the calculated magnetic order, leaves out its orbital and dipolar parts, and isn't given as a value. At Sb in Pd₂MnSb it was 15% too large (Phys. Rev. C 13, OSTI 7362589).", "The isomer shift is against InSb, from the density at the nucleus by a straight line that is fitted to the measured shifts of 16 sites. In our tests that line put InSb itself at +0.47 mm/s, and not at zero. How well it ranks similar crystals hasn't been tested.", "Spin–orbit coupling is left out, which can move the gradients at and beside Sb. In our tests it moved some heavy elements' by next to nothing, and Bi's in Bi₂Se₃ by over half.", "The gradients are those of the magnetic state, whose order, uneven filling of the orbitals or slight distortion can give a site a gradient or an asymmetry that the structure's symmetry forbids.", "Where the asymmetry is near 1, the signs and Vzz's axis say little.", "The remaining notes are on the crystal's structure and ground state.", "r²SCAN can give a metal moments that are too large, or that the real one lacks, and can choose the wrong order."], "caution": "The crystal's structure or ground state is in some doubt; see the notes after the results.", "values": {"sites": {"Sb": {"isomer_shift_mm_per_s": 2.97, "quadrupole_coupling_mm_per_s": 3.12, "Vzz_1e21_V_per_m2": -7.12, "asymmetry": 0.86, "Vzz_axis": "along b (towards a neighbouring Ti)", "contact_hyperfine_field_T": null}}}, "structure": {"cell": {"a": 4.624, "b": 5.585, "c": 13.53}, "sites": [["Ti", "4a", 0, 0, 0], ["Ti", "4e", 0, 0.25, 0.3979], ["Ti", "8h", 0, 0.0121, 0.198], ["Sb", "4e", 0, 0.25, 0.6108]], "relaxed_in": "r²SCAN", "starting_structure": "a calculated one from the Alexandria database"}, "ground_state": {"method": "r²SCAN", "program": "dft", "energy_above_hull_meV_per_atom": 68, "magnetic_order": "ferrimagnetic", "kind_of_order_is_decided_in_this_method": false}, "notes_on_the_results": {"notes": ["At Sb the calculation gives a contact hyperfine field of +1.0 T, counted as positive along the crystal's net spin moment.", "By Löwdin's projections, Sb's valence shell holds 1.50 s and 3.88 p electrons, of which the p orbital along the axis of Vzz holds 1.28 electrons, and the two across it 1.30 each on average. These counts move charge from anions to cations, so they compare only between sites with like neighbours, and to about 0.03 electron. In our tests an imbalance of under 0.2 electron followed the gradient poorly. In a few test crystals an s electron was worth about −19 mm/s of shift, and a p electron +1.", "The remaining notes are on the crystal's structure and ground state.", "The magnetic order is undecided, since the lowest states are too close to rank with confidence."]}, "run_times": {"this_property": ["r²SCAN single point with electric field gradients, 2 runs (10 atoms, spin-polarised): 72 s (1,125 k-points) and 2.5 min (2,560 k-points) on 16 vCPUs (AMD EPYC).", "r²SCAN single point (10 atoms, 540 k-points, spin-polarised): 42 s on 16 vCPUs (AMD EPYC).", "Together these used 70 vCPU-minutes."]}}